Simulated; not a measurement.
{"formula": "CrSbS4", "space_group": "C2/m", "property": "Bader charges", "method": {"name": "r²SCAN+rVV10, with Bader's analysis of the density", "program": "our DFT code", "known_error": "In our tests on over 100 crystals, our DFT code's and VASP's mean charges of an element differed by 0.01 e in the median, and by about 0.3 e at most, in perchlorates, where our DFT code's match a calculation with all the electrons."}, "notes": ["A Bader charge is not an oxidation state: in a salt it's usually smaller, and in an alloy it also counts how the atoms share the space.", "Our own script averages the atoms' charges, and gives any maximum of the density on a bond between two like atoms of a non-metal or metalloid to those atoms.", "The values leave out spin–orbit coupling.", "The remaining notes are on the crystal's structure and ground state.", "Without a U, the gap in r²SCAN+rVV10 of a compound with moments on an open d shell can be several times too narrow.", "r²SCAN+rVV10 can choose the wrong magnetic order, or give one to a crystal that really has none."], "values": {"mean_charges_e": {"Cr": 1.42, "Sb": 1.71, "S": -0.78}, "mean_basin_volumes_Å3": {"Cr": 9.6, "Sb": 14.7, "S": 25.5}}, "structure": {"cell": {"a": 11.88, "b": 3.547, "c": 6.092, "beta": 99.84}, "sites": [["Cr", "2a", 0, 0, 0], ["Sb", "2d", 0, 0.5, 0.5], ["S", "4i", 0.1228, 0, 0.3585], ["S", "4i", 0.3854, 0, 0.1198]], "relaxed_in": "r²SCAN+rVV10", "starting_structure": "a calculated one from the Alexandria database"}, "ground_state": {"method": "r²SCAN+rVV10", "program": "our DFT code", "energy_above_hull_meV_per_atom": 19, "magnetic_order": "antiferromagnetic"}, "run_times": {"this_property": ["Our DFT code, r²SCAN+rVV10 single point with Bader charges (12 atoms, 192 k-points, spin-polarised): 20 s on 16 vCPUs (AMD EPYC)."]}}